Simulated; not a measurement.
{"title": "Cl₂ breaking its Cl–Cl bond, on bare Cu(100)", "sort": "an etchant's dissociation", "process": "chemical etching, by neutral molecules or atoms in a vacuum, with no ions, light or solvent", "equation": "the surface + Cl₂(g) → 2 Cl (each on 4 Cu)", "notation": "A star marks an atom that is bound to the rest of the solid, a dot a dangling bond, and (g) one molecule or atom in the gas.", "surface": "bare Cu(100).", "molecules": ["Cl₂, chlorine"], "series": [{"series": "A molecule breaks one of its bonds on a bare surface (the surface: bare Cu(100))", "what_changes": "the etchant", "here": "Cl₂"}, {"series": "A molecule breaks one of its bonds on a bare surface (the etchant: Cl₂)", "what_changes": "the surface and its site", "here": "bare Cu(100)"}], "method": {"slab": "The slab was cut from the bulk crystal, with 4 atomic layers. The lowest 2 are held at the bulk's places. For this record DFT relaxed all but the 32 held atoms of the slab's 64 (Cu₆₄), in a periodic cell of 10.07 by 10.07 Å at 90° (1.01 nm²) that is 22.5 Å high.", "dft": "Plane-wave PAW DFT, with a cutoff of 510 eV (around which the plane waves fade out), a 4×4 mesh of k-points shifted from Γ by 0.5 and 0.5 of a step, Gaussian smearing of 0.2 eV and a dipole correction. Each gas is one molecule in a box, at the same cutoff. Structures were converged on r²SCAN+rVV10's own forces, to 0.03 eV/Å unless a doubt says otherwise, by our optimiser, in which a learned potential only chooses the next point. Each energy is then a single point with a search for lower electronic states, magnetic ones included. The values in rev-vdW-DF2 and RPBE are such single points on r²SCAN+rVV10's structures, and not those methods' own minima or saddles. RPBE has no dispersion term, so can put a state that dispersion binds, as it does a large adsorbed molecule, far too high.", "search": "Paths were searched with the potential PET-MAD (PET-MAD-S 1.6, learned from r²SCAN without spin), with D3(BJ) added. From 3 choices of reacting atoms it relaxed 80 poses with the bonds half made, tried to climb from 16 of them to saddles, and drove the bonds from 10 other starts, and found 10 paths, repeats included. The choices were of these sorts: with only Cl drawn to Cu; with Cl drawn to Cu and Cl to Cu. One of the lowest paths was then tried in DFT. A lower path, or another reaction altogether, may exist. Any barrier between the gas and the path's start wasn't searched for in DFT. Beside those counts, a second search from 40 new starts, with another learned potential, offered DFT no further path. The lowest product was sought from poses of the whole gas, and then by 401 relaxations in another learned potential, with the fragments set down at random sites or as in like cases' products. DFT relaxed 3 of the forms that those searches gave. The times that are listed leave out those searches' runs on the potentials.", "zero_point_terms": "They are harmonic, from the vibrations of 3 atoms at and around the reacting bonds, with all the others held."}, "known_errors": ["This sort of step hasn't been checked against measurements. Where 17 saddles from the same search were set against experiments, mostly for small molecules on silicon and metals, r²SCAN+rVV10's energy from the gas was off by 0.38 eV on average (70% of their mean size), and too low in 16. In a related check of 14 measured bonds of H, O, Cl and I atoms to metals, r²SCAN+rVV10 overbound by a mean 12% (28% in the four with a halogen), where RPBE erred by 5%.", "In a random 44 steps with a whole barrier, a harder search from another seed moved that by a mean 0.04 eV (3%), and lowered no highest saddle by over 0.05 eV, but in two it found only a barrier 0.3 or 0.5 eV (5 or 48%) higher. Of eight with a partial or stray path, it lowered one by 1.05 eV (75% of those barriers' mean). Of 11 with no barrier, it gave a saddle in one. ", "Energies are electronic ones, extrapolated to no smearing, with no zero-point, thermal or entropy terms and no spin–orbit coupling. They hold for this slab and coverage, and the slab's size wasn't varied for this case."], "reacting_bonds": {"mechanism_searched": "One Cl–Cl bond parts. The halves were drawn towards open atoms of the surface, but are free to end anywhere, or to part further.", "site_and_mechanism": "with only Cl drawn to Cu", "bonds_to_break": ["Cl65–Cl66"], "pairs_that_the_search_drew_together": ["Cu49–Cl65"]}, "outcome": "No barrier was found along this path. DFT followed it downhill to the reacted state. It starts 0.28 eV below the reactants apart, with the gas's nearest atom 3.5 Å from one of the surface's.", "values": [{"quantity": "barrier from the path's start to its end", "definition": "No saddle was found, in r²SCAN+rVV10. The other methods didn't test that.", "eV": {"r²SCAN+rVV10": 0.0}}, {"quantity": "reaction energy", "definition": "The energy of the path's end less that of the reactants apart. It's negative where the step releases energy. The product is the minimum in which this path ends, and may not be the lowest.", "eV": {"r²SCAN+rVV10": -5.07, "rev-vdW-DF2": -4.27, "RPBE": -3.41}, "agreement": "The slab's 2 methods with dispersion agree on the sign, and span 0.80 eV, or 16% of r²SCAN+rVV10's value. RPBE, without dispersion, has the same sign as r²SCAN+rVV10.", "zero_point_term_to_add_eV": {"r²SCAN+rVV10": 0.01}}], "notes": ["A separate search over sites and conformers found no product of this equation alone that lies more than 0.05 eV below this path's."], "states": {"about": "All of these are r²SCAN+rVV10's, unless a key names another method. An atom's number is its place in the cell, and a bonded neighbour is any atom within about 1.3 times the sum of the covalent radii, which at a saddle can be a mere contact. Energies count from the surface before the step, with any arriving gas far away. Where a molecule has no bound empty level, its LUMO is a state of its box. A d band's centre is taken from 10 eV below the Fermi level to 5 eV above. The dipole is the whole cell's, and is positive where its positive end is on top.", "in_order": [{"state": "the surface before the step", "is": "a minimum", "bonded_neighbours_Å": {"Cu49": "8 Cu at 2.49 to 2.52"}, "bader_charges_e": {"Cu49": -0.02}, "work_function_eV": 4.66, "d_band_centres_from_the_fermi_level_eV": {"Cu49": -2.52}, "dipole_e_Å": 0.01}, {"state": "the arriving gas", "is": "a molecule of Cl₂", "lengths_Å": {"Cl65–Cl66": 1.99}, "bonded_neighbours_Å": {"Cl65": "Cl66 1.99", "Cl66": "Cl65 1.99"}, "bader_charges_e": {"Cl65": 0.0, "Cl66": 0.0}, "homo_lumo_gap_eV": {"r²SCAN+rVV10": 3.47}}, {"state": "the path's start", "is": "no minimum, but the point from which DFT's free relaxation began, as the potential's search placed it", "energy_eV": -0.28, "lengths_Å": {"Cl65–Cl66": 2.03, "Cu49–Cl65": 3.47}}, {"state": "the path's end", "is": "a minimum", "energy_eV": -5.07, "lengths_Å": {"Cl65–Cl66": 3.79, "Cu49–Cl65": 2.47}, "bonded_neighbours_Å": {"Cu49": "8 Cu at 2.47 to 2.59, Cl65 2.47", "Cl65": "Cu50 2.40, Cu54 2.45, Cu49 2.47, Cu53 2.49", "Cl66": "Cu60 2.38, Cu56 2.46, Cu57 2.47, Cu53 2.52"}, "bader_charges_e": {"Cu49": 0.13, "Cl65": -0.57, "Cl66": -0.57, "sum over the atoms from the gas": -1.13}, "work_function_eV": 4.78, "dipole_e_Å": -0.08, "other_bonds_since_the_reactants": "Cu50–Cl65, Cu53–Cl65, Cu53–Cl66, Cu54–Cl65, Cu56–Cl66, Cu57–Cl66 and Cu60–Cl66 formed"}]}, "structures": {"about": "Positions in Å of the reacting groups and the atoms that hold them, with the vacuum along +z. The minima and saddles are r²SCAN+rVV10's. The slab is periodic in its plane, so two bonded atoms may be printed a cell apart.", "the path's start": "Cu49 5.04 5.04 11.35; Cu50 5.03 7.55 11.33; Cu53 7.56 5.03 11.32; Cu54 7.55 7.55 11.32; Cu56 7.55 2.52 11.32; Cu57 10.07 5.04 11.31; Cu60 10.07 2.52 11.31; Cl65 5.71 5.63 14.70; Cl66 7.34 5.74 15.91", "the path's end": "Cu49 5.00 5.01 11.36; Cu50 4.99 7.60 11.37; Cu53 7.55 5.04 11.38; Cu54 7.58 7.59 11.36; Cu56 7.52 2.48 11.37; Cu57 10.10 5.07 11.36; Cu60 10.12 2.47 11.37; Cl65 6.23 6.38 13.01; Cl66 8.90 3.68 13.02"}, "run_times": ["search for the step's paths with the learned potential PET-MAD and D3(BJ) (66 atoms): 439 s on 16 vCPUs (AMD EPYC).", "starts for a second search with the learned potential PET-MAD and D3(BJ) (66 atoms): 230 s on 8 vCPUs (AMD EPYC).", "searches for saddles and their ends with a learned potential, and not DFT (66 atoms): 15 s on one shared H100.", "r²SCAN+rVV10 relaxation, with the learned potential PET-MAD choosing the steps, 4 runs (64 to 66 atoms): 106 to 208 s each on 16 vCPUs (AMD EPYC, AMD EPYC 9755).", "r²SCAN+rVV10 single point, with a search for lower electronic states, 6 runs (64 to 66 atoms): 379 to 1,158 s each on 16 vCPUs (AMD EPYC, AMD EPYC 9755, Intel Xeon, Intel Xeon 6975P-C).", "r²SCAN+rVV10 relaxation of a molecule in the DFT code, with the learned potential PET-MAD choosing the steps (2 atoms): 10 s on 8 vCPUs (AMD EPYC).", "r²SCAN+rVV10 single point of a molecule in the DFT code, with a search for lower electronic states (2 atoms): 13 s on 8 vCPUs (AMD EPYC).", "r²SCAN+rVV10 search for saddles and their ends in the DFT code, with the learned potential PET-MAD choosing the steps (66 atoms): 1,221 s on 16 vCPUs (AMD EPYC).", "rev-vdW-DF2 single point of a molecule in the DFT code, with a search for lower electronic states (2 atoms): 9 s on 8 vCPUs (AMD EPYC).", "RPBE single point of a molecule in the DFT code, with a search for lower electronic states (2 atoms): 5 s on 8 vCPUs (AMD EPYC).", "rev-vdW-DF2 single point, with a search for lower electronic states, 2 runs (64 to 66 atoms): 311 to 392 s each on 16 vCPUs (AMD EPYC).", "RPBE single point, with a search for lower electronic states, 2 runs (64 to 66 atoms): 309 to 506 s each on 16 vCPUs (Intel Xeon).", "r²SCAN+rVV10 force constants by finite differences in the DFT code, 2 runs (64 to 66 atoms): 243 to 990 s each on 16 vCPUs (AMD EPYC, Intel Xeon).", "r²SCAN+rVV10 force constants by finite differences in the DFT code (2 atoms): 23 s on 8 vCPUs (AMD EPYC)."]}